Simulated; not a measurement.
{"formula": "CsReBrCl3", "space_group": "Ama2", "property": "effective masses", "method": {"name": "r²SCAN+rVV10 without spin–orbit coupling or phonons, as the bare bands' conductivity masses, averaged over each edge's carriers at 300 K", "program": "The DFT code and BoltzTraP2 26.3.1"}, "notes": ["A carrier's mass is the harmonic mean over directions.", "The distance to the next band is the least at one k-point, among the states within 0.1 eV of the edge.", "A density-of-states mass gives the effective density of states at 300 K, and can lie under the conductivity mass where a band isn't parabolic.", "Spin–orbit coupling on its heavy atoms can change the masses markedly.", "Values are capped at 50 mₑ. A heavier mass is only rough, and the interpolation's noise can make it far too light.", "Coordinates of k are in the reciprocal axes of the conventional cell.", "The remaining notes are on the crystal's structure and ground state.", "The gap of a halide in r²SCAN+rVV10 is typically 25 to 35% too narrow, by our tests."], "caution": "Some of these results are doubtful; see the notes after them.", "values": {"electron_mass_mₑ": 37, "electron_masses_by_direction_mₑ": {"along c": 24, "along a": 33, "along b": "over 50"}, "electron_density_of_states_mass_mₑ": 11, "effective_density_of_conduction_states_at_300_K_per_cm3": 9.1e+20, "conduction_bottom_at": "zone-boundary point k = (0, 1, 0)", "distance_to_the_next_conduction_band_eV": 0.0, "hole_mass_mₑ": 42, "hole_masses_by_direction_mₑ": {"along a": 24, "along c": "over 50", "along b": "over 50"}, "hole_density_of_states_mass_mₑ": 11, "effective_density_of_valence_states_at_300_K_per_cm3": 9.6e+20, "valence_top_at": "Γ", "distance_to_the_next_valence_band_eV": 0.0}, "structure": {"cell": {"a": 10.782, "b": 14.171, "c": 14.029}, "sites": [["Cs", "4a", 0, 0, 0], ["Cs", "4b", 0.25, 0.0974, 0.3905], ["Cs", "4b", 0.25, 0.3201, 0.1132], ["Re", "4b", 0.25, 0.1418, 0.7741], ["Re", "8c", 0.1366, 0.283, 0.7266], ["Br", "4b", 0.25, 0.4336, 0.6772], ["Br", "8c", 0.013, 0.1371, 0.7762], ["Cl", "4b", 0.25, 0.0609, 0.6307], ["Cl", "4b", 0.25, 0.1617, 0.9383], ["Cl", "4b", 0.25, 0.468, 0.3353], ["Cl", "8c", 0.0736, 0.1346, 0.1965], ["Cl", "8c", 0.0999, 0.3507, 0.8757], ["Cl", "8c", 0.1008, 0.2475, 0.5676]], "relaxed_in": "r²SCAN+rVV10", "starting_structure": "a calculated one from the Materials Project"}, "ground_state": {"method": "r²SCAN+rVV10", "program": "dft", "energy_above_hull_meV_per_atom": 57, "magnetic_order": "none"}, "notes_on_the_results": {"notes": ["Electrons, whose edge lies at the zone-boundary point k = (0, 1, 0): 23.9 mₑ along c, 32.7 along a and 110 along b, with a harmonic mean of 36.8. Their density-of-states mass, with all bands and valleys, is 11.0 mₑ. At the edge's own wavevector, the next band lies 0.08 eV higher. Among the states within 0.1 eV of the edge, that vertical distance falls to zero.", "Holes, whose edge lies at Γ: 23.9 mₑ along a, 58 along c and 79 along b, with a harmonic mean of 41.8. Their density-of-states mass, with all bands and valleys, is 11.3 mₑ. At the edge's own wavevector, the next band lies 0.06 eV lower. Among the states within 0.1 eV of the edge, that vertical distance falls to zero.", "The interpolation failed our checks on a uniform k-mesh of 54 points, so these masses are from one of 144, with any finer points near the band edges."], "on_the_method": {"known_error": "We have no test on bands as narrow as its electrons' and holes', whose masses depend strongly on the functional, and whose real carriers often hop as small polarons."}}, "run_times": {"this_property": ["r²SCAN+rVV10 single point with band energies, 9 runs (36 atoms, 16 k-points): from 30 s (bands at 16 k-points) to 5.6 min (bands at 320 k-points) on 16 vCPUs (AMD EPYC), summing to 28 min.", "BoltzTraP2, band interpolation and Boltzmann transport, 2 runs (36 atoms, 6 bands): 3 s (35 irreducible k-points) and 4 s (192 irreducible k-points) on 4 vCPUs (AMD EPYC).", "Together these used 7.4 vCPU-hours."]}}